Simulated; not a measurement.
{"formula": "Y4ZnSe2S", "space_group": "P2/m", "property": "plasma frequency and Fermi velocity", "method": {"name": "r²SCAN", "program": "The DFT code and BoltzTraP2 26.3.1", "known_error": "In our tests on 28 metals, its plasma frequencies missed the measured ones by 13% in the median and were mostly too high, most of all in the magnets Fe and FeSn, at 1.7 and 2.6 times the measured."}, "notes": ["BoltzTraP2 interpolated the bands from 793 irreducible k-points. The sums over the Fermi surface are at 300 K, without spin–orbit coupling. The plasma frequency is Drude's, unscreened. All electrons are taken to have one mean free path λ, which isn't calculated. Correlations that make electrons heavier are left out."], "structure": {"cell": {"a": 7.068, "b": 3.96, "c": 7.119, "beta": 108.46}, "sites": [["Y", "2m", 0.2525, 0, 0.7654], ["Y", "2n", 0.2459, 0.5, 0.2404], ["Zn", "1a", 0, 0, 0], ["Se", "1f", 0, 0.5, 0.5], ["Se", "1g", 0.5, 0, 0.5], ["S", "1e", 0.5, 0.5, 0]], "relaxed_in": "r²SCAN", "starting_structure": "a calculated one from the Alexandria database"}, "values": {"plasma_frequency_eV": 2.73, "rms_fermi_velocity_1e5_m_per_s": 4.57, "resistivity_times_mean_free_path_1e-16_ohm_m2": 31.7, "lowest_plasma_frequency_eV": 2.46, "highest_plasma_frequency_eV": 3.04, "resistivity_times_mean_free_path_along_best_axis_1e-16_ohm_m2": 26.9, "resistivity_times_mean_free_path_along_worst_axis_1e-16_ohm_m2": 37.8}, "ground_state": {"method": "r²SCAN", "program": "dft", "energy_above_hull_meV_per_atom": 24, "magnetic_order": "none"}, "notes_on_the_results": {"notes": ["The plasma frequency is 3.04 eV at 9° from [101], 2.66 at 10° from [10−1] and 2.46 along b, with a root mean square of 2.73. On their own k-mesh, these sums have 0.32 states per eV and atom at the Fermi level.", "The resistivity times λ is 26.9 × 10⁻¹⁶ Ω m² at 14° from [101], 32.2 at 15° from [10−1] and 37.8 along b, with a harmonic mean of 31.7."]}, "run_times": {"this_property": ["r²SCAN single point with band energies, 5 runs (8 atoms, 240 k-points): from 10 s (bands at 300 k-points) to 16 s (bands at 793 k-points) on 16 vCPUs (AMD EPYC), summing to 65 s.", "BoltzTraP2, band interpolation and Boltzmann transport, 3 runs (8 atoms, 4 bands): from 3 s (113 irreducible k-points) to 5 s (793 irreducible k-points) on 4 vCPUs (AMD EPYC), summing to 11 s.", "Together these used 18 vCPU-minutes."]}}